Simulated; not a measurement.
{"formula": "WMo2Se2S4", "space_group": "P3m1", "property": "point defect", "of": {"defect": "S vacancy", "site": ["S", "1b", "1/3", "2/3", 0.4248]}, "method": {"name": "DD-RSH-CAM supercell at one k-point, with the atoms held where r²SCAN+rVV10 left them after a search in PBEsol, and corrected for its size", "program": "VASP 6.6.1, with our DFT code for the band gap and the permittivities, and pydefect 0.10.1 for the correction", "known_error": "Seven anion vacancies' levels were 0.2 eV from measured ones on average."}, "caution": "Some of these results are doubtful; see the notes after them.", "structure": {"cell": {"a": 3.212, "c": 19.619}, "sites": [["W", "1a", 0, 0, 0], ["Mo", "1a", 0, 0, 0.3461], ["Mo", "1b", "1/3", "2/3", 0.6725], ["Se", "1a", 0, 0, 0.5864], ["Se", "1a", 0, 0, 0.7587], ["S", "1b", "1/3", "2/3", 0.0789], ["S", "1b", "1/3", "2/3", 0.2674], ["S", "1b", "1/3", "2/3", 0.4248], ["S", "1b", "1/3", "2/3", 0.921]], "relaxed_in": "r²SCAN+rVV10", "starting_structure": "a calculated one from the Alexandria database"}, "values": {"host_band_gap_eV": 1.21, "stable_charges": [0, -1], "transition_levels": [{"charges": "0/-1", "above_valence_band_eV": 0.87, "below_conduction_band_eV": 0.34}]}, "ground_state": {"method": "r²SCAN+rVV10", "program": "our DFT code", "energy_above_hull_meV_per_atom": 20, "magnetic_order": "none"}, "notes_on_the_results": {"notes": ["Charges from +2 to −2 were calculated, in a supercell of 81 atoms whose images lie 9.6 Å apart. There, at one mean-value k-point, away from Γ, VASP relaxed eleven defect structures with PBEsol, and then, with r²SCAN+rVV10, the best at each charge that the defect held. A relaxation stops, often at its first step in the second functional, once it is predicted to gain under 4 meV more in the first or 8 meV in the second, and that gain is counted. One that runs out of steps may have up to 50 meV left. The size correction (after Kumagai and Oba) uses a static permittivity taken as 5.2 to 14.5 by axis. In our DFT code's perturbation theory with r²SCAN a polar vibration is too near zero in frequency to fix the permittivity, and that vibration is taken as real and very soft. Of three sites it is on the one that is lowest at a charge of +2, by 0.22 and 0.26 eV in PBEsol. Its other charges were started only there, and on another site its levels may differ. Of the four sites that S has, only three were calculated.", "VASP then ran DD-RSH-CAM on three of the defect's structures and on the perfect cell, with the atoms held. Those are the states that were stable in r²SCAN or might become so, and the hybrid hasn't tested any other charge. The valence-band top is the perfect cell's highest level, moved by r²SCAN's step from its k-point to the true top, and the gap of 1.2 eV is DD-RSH-CAM's by our DFT code. These values leave out spin–orbit coupling, which narrows the ground state's gap by 0.02 eV. DD-RSH-CAM's share of exact exchange falls from 100% at short range to 9% at long range, which is the inverse of the crystal's electronic permittivity, and is half way between at 0.4 Å. Where a band edge is made of d levels whose shell isn't full, DD-RSH-CAM's gap can be far too wide: by 1 to 3 eV in the monoxides from MnO to NiO (Liu et al., 2020, J. Phys.: Condens. Matter 32, 015502). In our tests it is 0.7 eV too wide in TiO₂, whose shell is empty, and in LiCoO₂, whose cobalt has no moment, it is 6.5 eV where HSE06 gives 4.2.", "As the Fermi level rises through the gap, the defect's charge goes from 0 to −1. (0/−1) lies 0.87 eV above the valence-band top and 0.34 eV below the conduction-band bottom. No positive state was found to be stable in the gap.", "Counting from the valence-band top, the study from r²SCAN+rVV10's energies, in HSE06's gap of 1.1 eV, has (0/−1) at 0.90 eV. That puts (0/−1) 0.24 eV below HSE06's conduction-band bottom.", "At a charge of 0, its 3 nearest Mo (at first 2.41 Å away) move about 0.05 Å inwards. At a charge of −1, with one unpaired electron and 85% of the atoms' spin on three Mo, its 3 nearest Mo (at first 2.41 Å away) move by under 0.05 Å on average.", "At a charge of −1, DD-RSH-CAM leaves a force of 0.7 eV/Å, net of any in the perfect cell, on an atom, so that state might gain up to some tenths of an eV by relaxing.", "The remaining notes are on the crystal's structure and ground state.", "At its size, the gap in r²SCAN+rVV10 is typically 20 to 40% too narrow, by our tests, and can be under half the real one."]}, "run_times": {"this_property": ["Our DFT code, r²SCAN DFPT permittivity and Born charges with their ground state (9 atoms, 200 k-points, further k-points of its own for the field's response): 27 s on 16 vCPUs (AMD EPYC).", "Our DFT code, RPA@r²SCAN dielectric matrix at one q-point with its ground state (9 atoms, 9 k-points, 731 empty bands, 150 eV screening cutoff): 21 s on 16 vCPUs (AMD EPYC).", "Our DFT code, DD-RSH-CAM single point, 2 runs (9 atoms, 144 k-points): 51 to 84 s each on 16 vCPUs (AMD EPYC).", "Our DFT code, DD-RSH-CAM's screened stand-in single point with band energies (9 atoms, 144 k-points, bands at 4 k-points): 2.1 min on 16 vCPUs (AMD EPYC).", "Our DFT code, r²SCAN single point, 2 runs (9 atoms): 10 s (98 k-points) and 17 s (288 k-points) on 4 vCPUs (AMD EPYC).", "Our DFT code, r²SCAN single point with band energies (9 atoms, 200 k-points, bands at 122 k-points): 13 s on 16 vCPUs (AMD EPYC).", "Our DFT code, r²SCAN single point with band energies, 2 runs (9 atoms, 200 k-points): 15 s (bands at 9 k-points) and 26 s (bands at 50 k-points) on 4 vCPUs (AMD EPYC).", "Our DFT code, HSE06 single point with band energies (9 atoms, 144 k-points, bands at 4 k-points): 2.1 min on 16 vCPUs (AMD EPYC).", "Our DFT code, HSE06 single point (9 atoms, 144 k-points): 59 s on 16 vCPUs (Intel Xeon).", "Our DFT code, r²SCAN single point with band energies (9 atoms, 144 k-points, bands at 4 k-points): 9 s on 4 vCPUs (AMD EPYC).", "Our DFT code, r²SCAN DFPT Γ-point phonons, permittivity and Born charges with their ground state (9 atoms, 200 k-points, further k-points of its own for the field's response): 36 s on 16 vCPUs (AMD EPYC).", "pydefect, finite-size charge corrections, 13 runs: 2 to 4 s each on 4 vCPUs, summing to 36 s.", "Its runs, timed or not, include those on the perfect crystal, and the semilocal search for the defect's structures."]}}